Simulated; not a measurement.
{"formula": "K4Ti4OBr12", "space_group": "C2/m", "property": "effective masses", "method": {"name": "r²SCAN+U+rVV10 without spin–orbit coupling or phonons, as the bare bands' conductivity masses, averaged over each edge's carriers at 300 K", "program": "The DFT code and BoltzTraP2 26.3.1"}, "notes": ["A carrier's mass is the harmonic mean over directions.", "The distance to the next band is the least at one k-point, among the states within 0.1 eV of the edge.", "The moments are held in their order, which a real crystal may have lost at 300 K. Another order, even of nearly the same energy, can halve or double a heavy mass.", "Values are capped at 50 mₑ. A heavier mass is only rough, and the interpolation's noise can make it far too light.", "These masses can depend strongly on the U, and with the same U two codes differed by a quarter in one of our tests. Real carriers in such a crystal may hop as small polarons, which are left out.", "Coordinates of k are in the reciprocal axes of the conventional cell.", "The remaining notes are on the crystal's structure and ground state.", "The crystal's structure is within 0.1 Å of space group I4/m.", "In our tests on five chlorides and bromides, the gap in r²SCAN with a U was up to 1.5 eV too narrow.", "r²SCAN+U+rVV10 can choose the wrong magnetic order, or give one to a crystal that really has none.", "A U can give moments to a compound with one d electron that really has none, as it does the metal SrVO₃, and VO₂, whose ions really pair."], "caution": "Some of these results are doubtful; see the notes after them.", "values": {"electron_mass_mₑ": 30, "electron_masses_by_direction_mₑ": {"at 3° from a": 20, "along b": 23, "at 3° from the normal to the ab plane": "over 50"}, "electron_density_of_states_mass_mₑ": 11, "effective_density_of_conduction_states_at_300_K_per_cm3": 8.8e+20, "conduction_bottom_at": "zone-boundary point k = (1, 0, −0.5)", "distance_to_the_next_conduction_band_of_its_spin_eV": 0.46, "hole_mass_mₑ": 6.7, "hole_masses_by_direction_mₑ": {"at 13° from a": 4.3, "at 13° from the normal to the ab plane": 6.3, "along b": 16}, "hole_density_of_states_mass_mₑ": 5.9, "effective_density_of_valence_states_at_300_K_per_cm3": 3.6e+20, "valence_top_at": "zone-boundary point k = (1, 0, 0)", "distance_to_the_next_valence_band_of_its_spin_eV": 0.22}, "structure": {"cell": {"a": 18.14, "b": 7.374, "c": 12.804, "beta": 135.04}, "sites": [["K", "4i", 0.1864, 0, 0.7736], ["K", "4i", 0.4151, 0, 0.6001], ["Ti", "4i", 0.0346, 0, 0.1906], ["Ti", "4i", 0.1563, 0, 0.1264], ["O", "2a", 0, 0, 0], ["Br", "4i", 0.0618, 0, 0.419], ["Br", "4i", 0.356, 0, 0.291], ["Br", "8j", 0.1165, 0.2456, 0.9397], ["Br", "8j", 0.1805, 0.2451, 0.2994]], "relaxed_in": "r²SCAN+U+rVV10 (U = 1.4 eV on Ti)", "starting_structure": "a guess, made by putting other elements into another crystal's structure, and relaxing or resizing it with learned potentials"}, "ground_state": {"method": "r²SCAN+U+rVV10", "program": "dft", "energy_above_hull_meV_per_atom": 0, "magnetic_order": "antiferromagnetic"}, "notes_on_the_results": {"notes": ["The conduction band comes within 0.02 eV of its bottom at the zone-boundary point k = (1, 0, 0) too.", "Electrons, whose edge lies at the zone-boundary point k = (1, 0, −0.5): 19.8 mₑ at 3° from a, 23.3 along b and 170 at 3° from the normal to the ab plane, with a harmonic mean of 30.2. Their band comes within 0.02 eV of that edge at the zone-boundary point k = (1, 0, 0), where the gap counts as direct. Their density-of-states mass, with all bands and valleys, is 10.7 mₑ. At the edge's own wavevector, the next band of its spin lies 0.49 eV higher. Among the states within 0.1 eV of the edge, that vertical distance falls to about 0.46 eV.", "The remaining notes are on the crystal's structure and ground state.", "Against the structure on which the magnetic orders were first compared, the lowest one's relaxation shifts atoms by up to 0.10 Å."], "on_the_method": {"known_error": "We have no test on magnets or on bands as narrow as its electrons' and holes', whose masses depend strongly on the functional and the U, and whose real carriers often hop as small polarons."}}, "run_times": {"this_property": ["r²SCAN+U+rVV10 single point with band energies, 4 runs (21 atoms, 72 k-points, spin-polarised): from 29 s (bands at 32 k-points) to 5.4 min (bands at 320 k-points) on 16 vCPUs, summing to 13 min.", "BoltzTraP2, band interpolation and Boltzmann transport (21 atoms, 10 bands, 213 irreducible k-points): 4 s on 4 vCPUs (AMD EPYC).", "Together these used 3.4 vCPU-hours."]}}